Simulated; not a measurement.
{"formula": "La8Cu3O16", "space_group": "P1", "property": "a calculation that gave no result", "of": {"calculation": "an absorption spectrum", "settings": {"gap": "HSE06", "wavelength": 589, "thickness": 500}}, "method": {"name": "an absorption spectrum, for the crystal as relaxed in r²SCAN", "program": "dft"}, "notes": ["The remaining notes are on the crystal's structure and ground state.", "r²SCAN can choose the wrong magnetic order, or give one to a crystal that really has none."], "caution": "The crystal's structure or ground state is in some doubt; see the notes after the results.", "structure": {"cell": {"a": 7.092, "b": 7.483, "c": 8.355, "alpha": 116.67, "beta": 96.7, "gamma": 105.22}, "sites": [["La", "1a", 0, 0, 0], ["La", "1a", -0.0017, 0.4815, 0.9964], ["La", "1a", 0.0009, 0.2417, 0.4864], ["La", "1a", 0.0072, 0.7248, 0.4841], ["La", "1a", 0.5479, 0.2027, 0.1345], ["La", "1a", 0.5516, 0.6879, 0.1378], ["La", "1a", 0.5547, 0.449, 0.6226], ["La", "1a", 0.5581, 0.934, 0.6244], ["Cu", "1a", 0.2778, 0.7157, 0.8116], ["Cu", "1a", 0.2766, 0.2145, 0.8093], ["Cu", "1a", 0.2775, 0.9648, 0.3106], ["O", "1a", 0.2731, 0.8382, 0.0595], ["O", "1a", 0.2792, 0.7246, 0.3102], ["O", "1a", 0.2819, 0.4703, 0.8113], ["O", "1a", 0.2733, 0.96, 0.8094], ["O", "1a", 0.2805, 0.5954, 0.5697], ["O", "1a", 0.2734, 0.3367, 0.0536], ["O", "1a", 0.2755, 0.2052, 0.3111], ["O", "1a", 0.2821, 0.0897, 0.5591], ["O", "1a", 0.6428, 0.0979, 0.3965], ["O", "1a", 0.6454, 0.8563, 0.8952], ["O", "1a", 0.6348, 0.3466, 0.9043], ["O", "1a", 0.6499, 0.6065, 0.4044], ["O", "1a", 0.9047, 0.3286, 0.2191], ["O", "1a", 0.9107, 0.8222, 0.2163], ["O", "1a", 0.9104, 0.5675, 0.7111], ["O", "1a", 0.9204, 0.0864, 0.7212]], "relaxed_in": "r²SCAN", "starting_structure": "a calculated one from the Materials Project"}, "ground_state": {"method": "r²SCAN", "program": "dft", "energy_above_hull_meV_per_atom": 45, "magnetic_order": "antiferromagnetic"}, "notes_on_the_results": {"notes": ["It was stopped before it finished.", "The remaining notes are on the crystal's structure and ground state.", "Without a U, the gap in r²SCAN of a compound with moments on an open d shell can be several times too narrow."]}, "run_times": {"this_calculation": ["r²SCAN single point with independent-particle optics, unfinished (54 atoms, 144 k-points, 350 empty bands, spin-polarised): 5.0 h on 32 vCPUs (AMD EPYC)."]}}